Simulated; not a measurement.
{"formula": "PbSe", "space_group": "Fm-3m", "property": "the band gap in LAK, TASK, mTASK or HLE17, semilocal stand-ins for a hybrid", "method": {"name": "a meta-GGA made for gaps, starting from the crystal as relaxed in r²SCAN+rVV10", "program": "VASP 6.6.1", "settings": {"functional": "mTASK"}, "run_in": "mTASK", "in_general": "Each meta-GGA is self-consistent on the ground state's structure and magnetic order, without spin–orbit coupling. In our tests against measured gaps, mean errors for s–p semiconductors and wide-gap insulators were: TASK +0.1 and −0.5 eV, mTASK +0.4 and +0.5, LAK −0.2 and −2.4, HLE17 −0.3 and −1.7, and r²SCAN −0.6 and −2.5. All were low for oxides with empty d shells, and TASK averaged −0.7 in oxides and fluorides. VASP gives the levels, and our own scripts find the band edges. Any check in GPAW calls Libxc through a wrapper of our own for LAK and HLE17, and makes some of its PAW files afresh.", "caveats": ["With Tl, Pb or Bi, mTASK's gaps lay 1.0 eV over the measured ones on average in our six tests, partly for want of spin–orbit coupling."]}, "notes": ["With Tl, Pb or Bi, mTASK's gaps lay 1.0 eV over the measured ones on average in our six tests, partly for want of spin–orbit coupling."], "values": {"band_gap_in_mTASK_in_eV": 1.48, "excess_of_the_least_direct_gap_over_the_band_gap_in_mTASK_in_eV": 0}, "structure": {"cell": {"a": 6.14}, "sites": [["Pb", "4a", 0, 0, 0], ["Se", "4b", 0.5, 0.5, 0.5]], "relaxed_in": "r²SCAN+rVV10", "starting_structure": "a measured one from the Crystallography Open Database"}, "notes_on_the_results": {"notes": ["Band gap in mTASK, by VASP, on the structure that r²SCAN+rVV10 gave: 1.48 eV, direct, at L.", "Band gap in r²SCAN+rVV10 itself, by our DFT code in the ground state: 0.57 eV, direct, at L."]}, "run_times": {"this_calculation": ["VASP, mTASK ground state and band-edge search (2 atoms, 7×7×7 k-mesh): 42 s on 16 vCPUs (AMD EPYC)."]}}